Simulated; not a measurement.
{"formula": "Pb(O2)Br2", "space_group": "C2/m", "property": "relaxed structure and formation energy", "method": {"name": "r²SCAN+rVV10", "program": "dft", "known_error": "On layered crystals in our tests, it missed measured formation enthalpies by 0.08 eV per atom and volumes by 1.9% on average. Its competing phases and elements may have used any of our builds. Put on one zero, their energies agreed within 0.13 meV per atom in nine of ten, but about one magnetic run in fifty ended in another state."}, "notes": ["The values with spin–orbit coupling rest on a further run, with no atom moved and the spins started along c. All the others leave it out. In our tests on four compounds of Pb, formation energies lay 0.12 eV per atom below measured enthalpies on average without the coupling, and 0.03 below with it.", "The hull is built from a list of measured and predicted phases of these elements, in the same method. Most of those were relaxed by a learned potential and then loosely by DFT, which in a few left the potential's cell as it was.", "Without spin–orbit coupling, which lowers free atoms of Tl, Pb, Bi and Po, the cohesive energy is too high.", "The formation energy is relative to fcc Pb, solid Br₂ and O₂ molecules.", "Our list of phases has no other structure of this formula, so none was compared.", "Its gap is called direct or indirect in the zone of the magnetic cell, which is twice as large as the crystal's primitive cell and folds its bands.", "Where the moments lie on non-metals, the gap in r²SCAN+rVV10 can be far narrower than a hybrid functional's.", "With spin–orbit coupling a gap in r²SCAN+rVV10 is usually too narrow, so it needn't be nearer the real one than the gap without.", "r²SCAN+rVV10 can choose the wrong magnetic order, or give one to a crystal that really has none."], "values": {"formation_energy_eV_per_atom": -0.623, "energy_above_hull_meV_per_atom": 37, "cohesive_energy_eV_per_atom": 2.98, "band_gap_eV": 2.88, "gap_is_direct": false, "least_direct_gap_eV": 2.94, "density_g_per_cm3": 4.58, "volume_Å3_per_atom": 28.95, "magnetic_order": "antiferromagnetic", "kind_of_order_is_decided_in_this_method": true, "net_moment_μB_per_formula_unit": 0.0, "formation_energy_with_spin_orbit_eV_per_atom": -0.566, "band_gap_with_spin_orbit_eV": 2.54, "dimensions_of_bonding": 2, "is_polar": false, "nearest_neighbours_Å": {"O–O": 1.21, "Pb–Br": 3.03}, "neighbours": {"Pb": "6 Br (2 at 3.03 and 4 at 3.04 Å) [PbBr₆ octahedron, angles 87 to 93°]", "Br": "3 Pb (1 at 3.03 and 2 at 3.04 Å)", "O": "1 O at 1.21 Å"}, "lowest_mixture_of_other_formulas": [{"formula": "PbBr2", "space_group": "Pnma", "share_of_atoms": 0.6, "formation_energy_eV_per_atom": -1.055, "structure_is_from": "the Materials Project"}, {"formula": "O2", "space_group": "C2/m", "share_of_atoms": 0.4, "formation_energy_eV_per_atom": -0.068, "structure_is_from": "the Materials Project"}], "energy_above_that_mixture_meV_per_atom": 37}, "structure": {"cell": {"a": 7.546, "b": 4.414, "c": 8.784, "beta": 98.39}, "sites": [["Pb", "2a", 0, 0, 0], ["Br", "4i", 0.3677, 0, 0.1934], ["O", "4i", 0.075, 0, 0.4838]], "relaxed_in": "r²SCAN+rVV10", "before_relaxation": {"source": "a calculated one from the Alexandria database", "space_group": "C2/m", "cell": {"a": 7.766, "b": 4.49, "c": 9.981, "beta": 95.7}, "sites": [["Pb", "2a", 0, 0, 0], ["Br", "4i", 0.3547, 0, 0.1676], ["O", "4i", 0.0536, 0, 0.4584]]}}, "notes_on_the_results": {"notes": ["DFT reaches this structure both by itself and after a learned potential has taken the relaxation's first steps. No distortion of lower symmetry was looked for, except any that an order of spins or orbitals brings, so the crystal may be unstable against one.", "The lowest orders that were compared lie within 1 meV per magnetic atom of each other, so in this method the crystal would order only below about 10 K, if at all, unless other pairs of spins couple more strongly.", "Through its 6 Br, Pb shares edges with 6 Pb. That count leaves out O.", "The strongest bonds, judged by their lengths, form layers and separate O₂ groups, and the shortest contact between those is O–O at 3.42 Å. That joins two of one kind of part, and not parts of different kinds."]}, "run_times": {"relaxation_and_ground_state": ["The learned potential PET-MAD, first guess at the structure, which DFT may not use (5 atoms): 13 s on 4 vCPUs (Intel Xeon).", "r²SCAN+rVV10 single point, 15 runs: from 5 s (5 atoms, 42 k-points, light settings) to 14 s (20 atoms, 12 k-points, spin-polarised, light settings) on 4 vCPUs (Intel Xeon), summing to 2.1 min.", "r²SCAN+rVV10 single point, 4 runs (10 atoms, spin-polarised, light settings): from 5 s (60 k-points) to 7 s (64 k-points) on 16 vCPUs (Intel Xeon), summing to 24 s.", "r²SCAN+rVV10 relaxation, 3 runs (5 atoms, spin-polarised): from 6 s (42 k-points, 2 steps) to 17 s (42 k-points, 8 steps) on 4 vCPUs (Intel Xeon), summing to 40 s.", "r²SCAN+rVV10 relaxation, 5 runs (spin-polarised): from 5 s (10 atoms, 36 k-points, 2 steps) to 14 s (10 atoms, 30 k-points, 10 steps) on 16 vCPUs (Intel Xeon), summing to 53 s.", "r²SCAN+rVV10 single point with band energies, 3 runs (10 atoms, 144 k-points, spin-polarised): from 11 s (bands at 30 k-points) to 17 s (bands at 86 k-points) on 16 vCPUs (Intel Xeon), summing to 40 s.", "r²SCAN+rVV10 single point with band energies (10 atoms, 24 k-points, bands at 10 k-points, spin-polarised): 10 s on 4 vCPUs (Intel Xeon).", "r²SCAN+rVV10+SOC single point with band energies, 2 runs (10 atoms, 24 k-points): 10 s (bands at 10 k-points) and 21 s (with a search for the band edges over many further k-points) on 16 vCPUs (Intel Xeon).", "Together these used 52 vCPU-minutes."]}}